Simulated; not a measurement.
{"material": "CrB on InP(001)", "family": "metallic compounds on III–V and II–VI semiconductors", "design": {"semiconductor": "InP", "face": "(001)", "contact": "CrB"}, "name": "CrB on InP(001)", "semiconductor": "InP", "semiconductor_face": "(001)", "contact": "CrB", "contact_structure": "relaxed from COD 9008948", "contact_space_group": "Cmcm", "spin": "none, so any magnetic order is left out", "terminating_element": null, "segregated_element": null, "method": "Periodic cells of alternating semiconductor and contact, each with two interfaces and its own orientation of the contact, which takes the strain. The learned potential PET-MAD chose each cell's endings and arrangement. Our DFT code then relaxed all but the semiconductor's middle in r²SCAN (PAW, 480 eV). A barrier joins r²SCAN's Fermi level to the bulk's HSE06 band edges through the electrostatic potential in that middle, with spin–orbit coupling in the valence edge. It and the interface energy are means of the cell's two interfaces. The interface energy is against the bulk semiconductor and the strained contact, whose strain energy is the learned potential's, at the chemical potentials given, which are in the middle of any range that is left free, and against the pure element for any added atoms. That with no reservoir has each cell at the potentials that favour it least, of those that the two crystals allow. A relaxation has settled once its forces are under 0.12 eV/Å and the next step promises under 0.03 eV, or once they are under 0.35 eV/Å and two steps have gained under 0.03 eV.", "check_against_measurements": {"summary": "This method failed its comparison with measurements on such contacts. Against 47 published barriers of cleanly laid contacts on III–V crystals, nearly all pure metals and two on an antimony-covered face, it was 0.30 eV off (root mean square), and 0.19 eV too low on average. The difference between two contacts on one crystal was 0.22 eV off, which is worse than the 0.17 eV of predicting none, though the difference between two semiconductors under one metal did beat that. These compounds, the ordered alloys and interface energies are unchecked. So these values are this method's, and aren't known to be a real contact's.", "properties": {}}, "notes": ["every interface is clean and at 0 K; the search lets the outer 3 to 4 Å of each crystal mix, which for a reactive metal can take up most or all of the contact, as that may be only 11 Å thick", "the search is short and can miss the lowest arrangement, and the barriers have no image lowering or band bending", "the k-mesh is shifted to leave out the zone's centre, so states at a band's very edge aren't sampled; a negative barrier means that the Fermi level lies in the band, and its size is rough", "VASP supplied the band edges' small steps from the k-mesh to the true extrema, and the spin–orbit shift"], "caution": "Some of these results are doubtful; see the notes after them.", "electron_barrier_eV": 0.17, "hole_barrier_eV": 1.17, "hse06_band_gap_eV": 1.34, "interface_energy_J_per_m2": 1.64, "interface_energy_with_no_reservoir_J_per_m2": 1.86, "values_are": "means over the cells", "cells_without_a_result": 0, "barrier_standard_error_eV": 0.15, "barrier_standard_error_is": "from these cells' scatter", "chemical_potentials_against_the_elements_eV": {"In": -0.38, "P": -0.38, "Cr": -0.54, "B": -0.54}, "cells": [{"contact_face": "(010)", "contact_strains_percent": [1.8, 1.7], "area_angstrom2": 69.7, "formula": "B64Cr64In32P36", "electron_barrier_eV": 0.02, "hole_barrier_eV": 1.32, "interface_energy_J_per_m2": 1.52, "k_mesh": [4, 4, 1], "largest_force_eV_per_angstrom": 0.104, "relaxation_settled": true, "thickest_mixed_layer_angstrom": 0.0, "contact_atoms": 128, "contact_atoms_over_3.6_angstrom_from_the_semiconductors": 80, "structure_from_the_learned_potential": {"lattice_angstrom": [[8.349, 0.0, 0.0], [0.0, 8.349, 0.0], [-0.007, 2.098, 40.345]], "species": ["Cr", "Cr", "Cr", "Cr", "Cr", "Cr", "Cr", "Cr", "B", "B", "B", "B", "B", "B", "B", "B", "B", "B", "B", "B", "B", "B", "B", "B", "Cr", "Cr", "Cr", "Cr", "Cr", "Cr", "Cr", "Cr", "P", "P", "P", "P", "In", "In", "In", "In", "P", "P", "P", "P", "In", "In", "In", "In", "P", "P", "P", "P", "In", "In", "In", "In", "P", "P", "P", "P", "In", "In", "In", "In", "P", "P", "P", "P", "In", "In", "In", "In", "P", "P", "P", "P", "In", "In", "In", "In", "P", "P", "P", "P", "In", "In", "In", "In", "P", "P", "P", "P", "In", "In", "In", "In", "P", "P", "P", "P", "Cr", "Cr", "Cr", "Cr", "Cr", "Cr", "Cr", "Cr", "B", "B", "B", "B", "B", "B", "B", "B", "B", "B", "B", "B", "B", "B", "B", "B", "Cr", "Cr", "Cr", "Cr", "Cr", "Cr", "Cr", "Cr", "Cr", "Cr", "Cr", "Cr", "Cr", "Cr", "Cr", "Cr", "B", "B", "B", "B", "B", "B", "B", "B", "B", "B", "B", "B", "B", "B", "B", "B", "Cr", "Cr", "Cr", "Cr", "Cr", "Cr", "Cr", "Cr", "Cr", "Cr", "Cr", "Cr", "Cr", "Cr", "Cr", "Cr", "B", "B", "B", "B", "B", "B", "B", "B", "B", "B", "B", "B", "B", "B", "B", "B", "Cr", "Cr", "Cr", "Cr", "Cr", "Cr", "Cr", "Cr"], "cartesian_positions_angstrom": [[5.227, 7.3, -15.491], [1.052, 3.126, -15.491], [5.227, 3.126, -15.491], [1.052, 7.3, -15.491], [7.306, 1.029, -15.492], [3.131, 1.029, -15.492], [3.131, 5.203, -15.492], [7.306, 5.203, -15.492], [7.298, 7.303, -14.869], [3.124, 3.128, -14.869], [1.059, 1.026, -14.87], [3.124, 7.303, -14.869], [5.234, 5.2, -14.87], [7.298, 3.128, -14.869], [5.234, 1.026, -14.87], [1.06, 5.2, -14.87], [0.004, 2.076, -13.96], [4.179, 6.251, -13.96], [4.179, 2.077, -13.96], [0.004, 6.251, -13.96], [2.093, -0.01, -13.833], [6.267, -0.01, -13.833], [2.093, 4.165, -13.833], [6.267, 4.165, -13.833], [0.007, -0.012, -13.271], [4.181, 4.163, -13.271], [4.181, -0.012, -13.271], [0.007, 4.163, -13.271], [2.095, 2.078, -13.244], [6.269, 6.252, -13.244], [6.269, 2.078, -13.244], [2.095, 6.252, -13.244], [8.353, 6.255, -11.967], [8.353, 2.08, -11.967], [4.178, 2.08, -11.967], [4.179, 6.254, -11.967], [6.261, 2.084, -10.333], [2.087, 6.258, -10.332], [6.261, 6.258, -10.332], [2.087, 2.084, -10.332], [2.088, 8.345, -8.872], [6.263, 4.171, -8.873], [6.263, 8.346, -8.872], [2.088, 4.171, -8.872], [4.174, 4.176, -7.38], [4.174, 8.35, -7.38], [-0.0, 4.176, -7.38], [-0.0, 8.35, -7.381], [4.175, 6.261, -5.923], [4.175, 2.087, -5.923], [0.0, 6.261, -5.923], [0.001, 2.086, -5.923], [6.262, 2.087, -4.428], [6.262, 6.262, -4.428], [2.087, 2.087, -4.428], [2.087, 6.262, -4.428], [6.262, 4.174, -2.952], [6.262, 0.0, -2.952], [2.087, 4.174, -2.952], [2.087, 0.0, -2.952], [0.0, 8.349, -1.476], [0.0, 4.174, -1.476], [4.174, 8.349, -1.476], [4.174, 4.174, -1.476], [0.0, 2.087, 0.0], [0.0, 6.262, 0.0], [4.174, 2.087, 0.0], [4.174, 6.262, 0.0], [2.087, 6.262, 1.476], [2.087, 2.087, 1.476], [6.262, 6.262, 1.476], [6.262, 2.087, 1.476], [2.087, 0.0, 2.952], [2.087, 4.174, 2.952], [6.262, 0.0, 2.952], [6.262, 4.174, 2.952], [4.174, 4.174, 4.428], [4.174, 8.349, 4.428], [0.0, 4.174, 4.428], [0.0, 0.0, 4.428], [4.176, 6.261, 5.923], [4.176, 2.087, 5.923], [0.002, 6.261, 5.923], [0.001, 2.087, 5.923], [6.262, 2.089, 7.378], [6.262, 6.263, 7.378], [2.088, 2.089, 7.378], [2.088, 6.263, 7.378], [6.266, 8.349, 8.87], [6.267, 4.174, 8.87], [2.092, 8.349, 8.87], [2.093, 4.174, 8.87], [4.18, 4.174, 10.331], [0.006, 8.348, 10.331], [0.006, 4.174, 10.332], [4.18, 8.348, 10.332], [8.335, 2.086, 11.964], [8.335, 6.261, 11.964], [4.16, 2.086, 11.964], [4.161, 6.261, 11.964], [8.342, 4.174, 13.243], [4.167, 8.348, 13.243], [4.167, 4.173, 13.243], [8.342, 8.348, 13.243], [6.255, 2.086, 13.268], [2.081, 6.261, 13.268], [6.255, 6.261, 13.268], [2.081, 2.086, 13.268], [6.254, 4.173, 13.83], [2.079, 4.173, 13.83], [6.254, 8.347, 13.83], [2.079, 8.347, 13.83], [8.341, 2.085, 13.957], [8.341, 6.26, 13.957], [4.167, 2.085, 13.957], [4.167, 6.26, 13.957], [1.044, 5.205, 14.866], [5.218, 1.031, 14.866], [5.218, 5.205, 14.866], [7.29, 3.141, 14.866], [1.044, 1.031, 14.866], [3.115, 7.315, 14.867], [7.29, 7.315, 14.867], [3.115, 3.141, 14.867], [7.292, 1.039, 15.491], [3.118, 5.213, 15.491], [7.293, 5.213, 15.491], [3.118, 1.038, 15.491], [1.043, 3.133, 15.491], [1.043, 7.308, 15.491], [5.217, 7.308, 15.491], [5.217, 3.133, 15.491], [3.124, 7.306, 17.122], [1.038, 5.217, 17.122], [3.124, 3.132, 17.122], [1.038, 1.042, 17.122], [7.298, 7.306, 17.122], [5.213, 5.217, 17.122], [7.298, 3.132, 17.122], [5.213, 1.042, 17.122], [1.036, 7.304, 17.73], [7.299, 5.217, 17.73], [1.036, 3.129, 17.73], [7.299, 1.043, 17.73], [5.211, 7.304, 17.73], [3.124, 5.217, 17.73], [5.211, 3.129, 17.73], [3.124, 1.043, 17.73], [2.081, 6.26, 18.747], [8.343, 4.173, 18.747], [2.081, 2.086, 18.747], [8.343, 8.348, 18.747], [6.256, 6.26, 18.747], [4.168, 4.173, 18.747], [6.256, 2.086, 18.747], [4.168, 8.348, 18.747], [8.344, 6.261, 19.356], [6.257, 4.174, 19.356], [8.344, 2.086, 19.356], [6.257, 8.348, 19.356], [4.17, 6.261, 19.356], [2.082, 4.174, 19.356], [4.17, 2.086, 19.356], [2.082, 8.348, 19.356], [2.083, 6.262, 20.988], [8.345, 4.175, 20.988], [2.083, 2.087, 20.988], [8.345, 8.349, 20.988], [6.257, 6.262, 20.988], [4.17, 4.175, 20.988], [6.257, 2.087, 20.988], [4.17, 8.349, 20.988], [8.344, 6.261, 21.595], [6.257, 4.174, 21.595], [8.344, 2.086, 21.595], [6.257, 8.348, 21.595], [4.169, 6.261, 21.595], [2.082, 4.174, 21.595], [4.169, 2.086, 21.595], [2.082, 8.348, 21.595], [1.039, 5.217, 22.612], [7.301, 3.131, 22.612], [1.039, 1.042, 22.612], [7.301, 7.305, 22.612], [5.214, 5.217, 22.612], [3.127, 3.131, 22.612], [5.214, 1.042, 22.612], [3.127, 7.305, 22.612], [7.301, 5.219, 23.223], [5.216, 3.13, 23.223], [7.301, 1.044, 23.223], [5.216, 7.304, 23.223], [3.127, 5.219, 23.223], [1.042, 3.13, 23.223], [3.127, 1.044, 23.223], [1.042, 7.304, 23.223]]}, "structure_relaxed_in_r2scan": {"lattice_angstrom": [[8.349, 0.0, 0.0], [0.0, 8.349, 0.0], [-0.011, 2.094, 40.324]], "species": ["Cr", "Cr", "Cr", "Cr", "Cr", "Cr", "Cr", "Cr", "B", "B", "B", "B", "B", "B", "B", "B", "B", "B", "B", "B", "B", "B", "B", "B", "Cr", "Cr", "Cr", "Cr", "Cr", "Cr", "Cr", "Cr", "P", "P", "P", "P", "In", "In", "In", "In", "P", "P", "P", "P", "In", "In", "In", "In", "P", "P", "P", "P", "In", "In", "In", "In", "P", "P", "P", "P", "In", "In", "In", "In", "P", "P", "P", "P", "In", "In", "In", "In", "P", "P", "P", "P", "In", "In", "In", "In", "P", "P", "P", "P", "In", "In", "In", "In", "P", "P", "P", "P", "In", "In", "In", "In", "P", "P", "P", "P", "Cr", "Cr", "Cr", "Cr", "Cr", "Cr", "Cr", "Cr", "B", "B", "B", "B", "B", "B", "B", "B", "B", "B", "B", "B", "B", "B", "B", "B", "Cr", "Cr", "Cr", "Cr", "Cr", "Cr", "Cr", "Cr", "Cr", "Cr", "Cr", "Cr", "Cr", "Cr", "Cr", "Cr", "B", "B", "B", "B", "B", "B", "B", "B", "B", "B", "B", "B", "B", "B", "B", "B", "Cr", "Cr", "Cr", "Cr", "Cr", "Cr", "Cr", "Cr", "Cr", "Cr", "Cr", "Cr", "Cr", "Cr", "Cr", "Cr", "B", "B", "B", "B", "B", "B", "B", "B", "B", "B", "B", "B", "B", "B", "B", "B", "Cr", "Cr", "Cr", "Cr", "Cr", "Cr", "Cr", "Cr"], "cartesian_positions_angstrom": [[5.23, 7.304, -15.494], [1.056, 3.129, -15.494], [5.23, 3.129, -15.494], [1.056, 7.304, -15.494], [7.303, 1.03, -15.494], [3.128, 1.03, -15.494], [3.128, 5.205, -15.494], [7.303, 5.205, -15.494], [7.299, 7.31, -14.848], [3.124, 3.136, -14.848], [1.06, 1.024, -14.848], [3.124, 7.31, -14.848], [5.234, 5.198, -14.848], [7.299, 3.136, -14.848], [5.234, 1.024, -14.848], [1.06, 5.198, -14.848], [0.005, 2.08, -13.92], [4.18, 6.254, -13.92], [4.18, 2.08, -13.92], [0.005, 6.254, -13.92], [2.092, -0.008, -13.827], [6.266, -0.008, -13.827], [2.092, 4.167, -13.827], [6.266, 4.167, -13.827], [0.005, -0.008, -13.256], [4.179, 4.167, -13.256], [4.179, -0.008, -13.256], [0.005, 4.167, -13.256], [2.092, 2.08, -13.258], [6.266, 6.254, -13.258], [6.266, 2.08, -13.258], [2.092, 6.254, -13.258], [8.353, 6.253, -11.895], [8.352, 2.079, -11.895], [4.178, 2.078, -11.895], [4.178, 6.253, -11.895], [6.264, 2.085, -10.358], [2.09, 6.26, -10.358], [6.264, 6.26, -10.358], [2.09, 2.085, -10.358], [2.089, 8.347, -8.887], [6.264, 4.172, -8.888], [6.264, 8.347, -8.888], [2.089, 4.172, -8.887], [4.176, 4.173, -7.402], [4.176, 8.348, -7.402], [0.002, 4.173, -7.402], [0.002, 8.348, -7.402], [4.175, 6.261, -5.91], [4.175, 2.086, -5.91], [0.0, 6.261, -5.91], [0.0, 2.086, -5.91], [6.262, 2.087, -4.428], [6.262, 6.262, -4.428], [2.087, 2.087, -4.428], [2.087, 6.262, -4.428], [6.262, 4.174, -2.952], [6.262, 0.0, -2.952], [2.087, 4.174, -2.952], [2.087, 0.0, -2.952], [0.0, 8.349, -1.476], [0.0, 4.174, -1.476], [4.174, 8.349, -1.476], [4.174, 4.174, -1.476], [0.0, 2.087, 0.0], [0.0, 6.262, 0.0], [4.174, 2.087, 0.0], [4.174, 6.262, 0.0], [2.087, 6.262, 1.476], [2.087, 2.087, 1.476], [6.262, 6.262, 1.476], [6.262, 2.087, 1.476], [2.087, 0.0, 2.952], [2.087, 4.174, 2.952], [6.262, 0.0, 2.952], [6.262, 4.174, 2.952], [4.174, 4.174, 4.428], [4.174, 8.349, 4.428], [0.0, 4.174, 4.428], [0.0, 0.0, 4.428], [4.174, 6.262, 5.911], [4.174, 2.087, 5.911], [-0.0, 6.262, 5.911], [-0.0, 2.087, 5.911], [6.261, 2.088, 7.403], [6.261, 6.262, 7.403], [2.087, 2.088, 7.403], [2.087, 6.262, 7.403], [6.262, 8.35, 8.889], [6.262, 4.175, 8.889], [2.088, 8.35, 8.889], [2.088, 4.175, 8.889], [4.176, 4.174, 10.361], [0.001, 8.349, 10.361], [0.001, 4.174, 10.361], [4.176, 8.349, 10.361], [8.343, 2.087, 11.9], [8.343, 6.261, 11.9], [4.168, 2.086, 11.9], [4.168, 6.261, 11.9], [8.344, 4.174, 13.263], [4.169, 8.348, 13.263], [4.169, 4.174, 13.263], [8.344, 8.348, 13.263], [6.256, 2.086, 13.264], [2.081, 6.261, 13.264], [6.256, 6.261, 13.264], [2.082, 2.086, 13.264], [6.256, 4.174, 13.834], [2.082, 4.174, 13.834], [6.256, 8.348, 13.834], [2.082, 8.348, 13.834], [8.343, 2.086, 13.926], [8.343, 6.261, 13.926], [4.169, 2.086, 13.926], [4.169, 6.261, 13.926], [1.05, 5.206, 14.855], [5.224, 1.031, 14.855], [5.224, 5.206, 14.855], [7.288, 3.142, 14.854], [1.05, 1.031, 14.855], [3.113, 7.316, 14.854], [7.288, 7.316, 14.854], [3.113, 3.142, 14.854], [7.294, 1.035, 15.5], [3.119, 5.21, 15.5], [7.294, 5.21, 15.5], [3.119, 1.035, 15.5], [1.044, 3.137, 15.5], [1.044, 7.312, 15.5], [5.218, 7.312, 15.5], [5.218, 3.137, 15.5], [3.126, 7.305, 17.108], [1.037, 5.216, 17.108], [3.126, 3.13, 17.108], [1.037, 1.042, 17.108], [7.3, 7.305, 17.108], [5.212, 5.216, 17.108], [7.3, 3.13, 17.108], [5.212, 1.042, 17.108], [1.038, 7.306, 17.736], [7.3, 5.216, 17.736], [1.038, 3.131, 17.736], [7.3, 1.042, 17.736], [5.212, 7.306, 17.736], [3.126, 5.216, 17.736], [5.212, 3.131, 17.736], [3.126, 1.042, 17.736], [2.082, 6.261, 18.74], [8.343, 4.174, 18.744], [2.082, 2.086, 18.74], [8.343, 8.348, 18.744], [6.256, 6.261, 18.74], [4.169, 4.174, 18.744], [6.256, 2.086, 18.74], [4.169, 8.348, 18.744], [8.343, 6.261, 19.342], [6.256, 4.174, 19.346], [8.343, 2.086, 19.342], [6.256, 8.348, 19.346], [4.169, 6.261, 19.342], [2.081, 4.174, 19.346], [4.169, 2.086, 19.342], [2.081, 8.348, 19.346], [2.082, 6.261, 20.986], [8.344, 4.174, 20.99], [2.082, 2.086, 20.986], [8.344, 8.348, 20.99], [6.256, 6.261, 20.986], [4.169, 4.174, 20.99], [6.256, 2.086, 20.986], [4.169, 8.348, 20.99], [8.344, 6.261, 21.59], [6.256, 4.174, 21.59], [8.344, 2.086, 21.59], [6.256, 8.348, 21.59], [4.169, 6.261, 21.59], [2.082, 4.174, 21.59], [4.169, 2.086, 21.59], [2.082, 8.348, 21.59], [1.038, 5.218, 22.596], [7.3, 3.13, 22.597], [1.038, 1.043, 22.596], [7.3, 7.304, 22.597], [5.212, 5.218, 22.596], [3.126, 3.13, 22.597], [5.212, 1.043, 22.596], [3.126, 7.304, 22.597], [7.298, 5.216, 23.223], [5.214, 3.131, 23.223], [7.298, 1.042, 23.223], [5.214, 7.306, 23.223], [3.123, 5.216, 23.223], [1.04, 3.131, 23.223], [3.123, 1.042, 23.223], [1.04, 7.306, 23.223]]}}, {"contact_face": "(010)", "contact_strains_percent": [1.8, 1.7], "area_angstrom2": 87.1, "formula": "B80Cr80In40P48", "electron_barrier_eV": 0.32, "hole_barrier_eV": 1.01, "interface_energy_J_per_m2": 1.76, "rough_electron_barriers_at_the_semiconductors_upper_and_lower_faces_from_the_field_in_its_middle_eV": [0.45, 0.2], "k_mesh": [4, 4, 1], "largest_force_eV_per_angstrom": 0.056, "relaxation_settled": true, "thickest_mixed_layer_angstrom": 0.0, "contact_atoms": 160, "contact_atoms_over_3.6_angstrom_from_the_semiconductors": 102, "structure_from_the_learned_potential": {"lattice_angstrom": [[4.174, 8.349, 0.0], [-8.349, 4.174, 0.0], [-1.973, 5.998, 40.668]], "species": ["Cr", "Cr", "Cr", "Cr", "Cr", "Cr", "Cr", "Cr", "Cr", "Cr", "B", "B", "B", "B", "B", "B", "B", "B", "B", "B", "B", "B", "B", "B", "B", "B", "B", "B", "B", "B", "Cr", "Cr", "Cr", "Cr", "Cr", "Cr", "Cr", "Cr", "Cr", "Cr", "P", "P", "P", "P", "P", "P", "In", "In", "In", "In", "In", "P", "P", "P", "P", "P", "In", "In", "In", "In", "In", "P", "P", "P", "P", "P", "In", "In", "In", "In", "In", "P", "P", "P", "P", "P", "In", "In", "In", "In", "In", "P", "P", "P", "P", "P", "In", "In", "In", "In", "In", "P", "P", "P", "P", "P", "In", "In", "In", "In", "In", "P", "P", "P", "P", "P", "In", "In", "In", "In", "In", "P", "P", "P", "P", "P", "In", "In", "In", "In", "In", "P", "P", "P", "P", "P", "P", "P", "Cr", "Cr", "Cr", "Cr", "Cr", "Cr", "Cr", "Cr", "Cr", "Cr", "B", "B", "B", "B", "B", "B", "B", "B", "B", "B", "B", "B", "B", "B", "B", "B", "B", "B", "B", "B", "Cr", "Cr", "Cr", "Cr", "Cr", "Cr", "Cr", "Cr", "Cr", "Cr", "Cr", "Cr", "Cr", "Cr", "Cr", "Cr", "Cr", "Cr", "Cr", "Cr", "B", "B", "B", "B", "B", "B", "B", "B", "B", "B", "B", "B", "B", "B", "B", "B", "B", "B", "B", "B", "Cr", "Cr", "Cr", "Cr", "Cr", "Cr", "Cr", "Cr", "Cr", "Cr", "Cr", "Cr", "Cr", "Cr", "Cr", "Cr", "Cr", "Cr", "Cr", "Cr", "B", "B", "B", "B", "B", "B", "B", "B", "B", "B", "B", "B", "B", "B", "B", "B", "B", "B", "B", "B", "Cr", "Cr", "Cr", "Cr", "Cr", "Cr", "Cr", "Cr", "Cr", "Cr"], "cartesian_positions_angstrom": [[-2.743, 10.223, -15.586], [0.175, 9.81, -15.58], [2.663, 6.446, -15.584], [-0.263, 6.874, -15.581], [-1.084, 1.03, -15.568], [-3.177, 7.286, -15.564], [-0.68, 3.952, -15.555], [-3.582, 4.371, -15.551], [-6.098, 7.705, -15.545], [-6.494, 4.79, -15.537], [-4.0, 11.884, -14.985], [1.423, 8.129, -14.978], [-4.431, 8.95, -14.972], [-1.516, 8.547, -14.97], [0.988, 5.201, -14.965], [0.585, 2.28, -14.959], [-1.92, 5.618, -14.92], [-5.242, 3.138, -14.922], [-2.333, 2.705, -14.92], [-4.841, 6.02, -14.913], [-4.219, 10.416, -14.078], [1.203, 6.666, -14.038], [-1.294, 10.009, -14.029], [0.384, 0.812, -14.011], [0.767, 3.748, -13.995], [-4.632, 7.497, -13.994], [1.637, 9.567, -13.963], [-1.722, 7.107, -13.957], [-2.148, 4.166, -13.891], [-5.019, 4.569, -13.862], [-0.044, 8.342, -13.391], [-3.773, 2.843, -13.333], [2.91, 7.837, -13.336], [-3.354, 5.882, -13.333], [-3.003, 8.814, -13.324], [-0.852, 2.461, -13.312], [-2.584, 11.612, -13.308], [-0.445, 5.453, -13.306], [2.458, 5.019, -13.282], [-6.319, 6.286, -13.263], [0.996, 6.836, -12.03], [-1.028, 9.972, -12.02], [0.286, 0.808, -12.023], [0.574, 3.795, -12.005], [-4.218, 10.409, -12.002], [-4.469, 7.369, -11.984], [-2.277, 2.309, -10.886], [-2.095, 5.998, -10.866], [-6.313, 6.29, -10.347], [2.334, 6.29, -9.899], [-2.407, 10.354, -9.895], [-2.091, 4.15, -9.006], [2.101, 8.636, -8.96], [-2.116, 8.032, -8.937], [-6.251, 4.24, -8.766], [-6.242, 8.274, -8.688], [-0.0, 8.346, -7.477], [-4.085, 4.133, -7.401], [-4.094, 8.254, -7.302], [-0.064, 0.104, -7.356], [-0.099, 4.209, -7.39], [-4.178, 2.05, -5.935], [-4.166, 6.181, -5.87], [-4.169, 10.452, -5.958], [-0.008, 2.149, -5.88], [0.001, 6.294, -5.932], [2.087, 6.262, -4.428], [-2.087, 2.087, -4.428], [-2.087, 6.262, -4.428], [-2.087, 10.436, -4.428], [-6.262, 6.262, -4.428], [2.087, 8.349, -2.952], [-2.087, 4.174, -2.952], [-2.087, 8.349, -2.952], [-6.262, 4.174, -2.952], [2.087, 4.174, -2.952], [-4.174, 8.349, -1.476], [0.0, 0.0, -1.476], [0.0, 4.174, -1.476], [0.0, 8.349, -1.476], [-4.174, 4.174, -1.476], [-4.174, 10.436, 0.0], [0.0, 2.087, 0.0], [0.0, 6.262, 0.0], [-4.174, 2.087, 0.0], [-4.174, 6.262, 0.0], [-2.087, 6.262, 1.476], [-2.087, 10.436, 1.476], [-6.262, 6.262, 1.476], [2.087, 6.262, 1.476], [-2.087, 2.087, 1.476], [-2.087, 8.349, 2.952], [-6.262, 4.174, 2.952], [2.087, 4.174, 2.952], [2.087, 8.349, 2.952], [-2.087, 4.174, 2.952], [0.0, 4.174, 4.428], [0.0, 8.349, 4.428], [-4.174, 4.174, 4.428], [-4.174, 8.349, 4.428], [0.0, 0.0, 4.428], [-0.01, 6.26, 5.952], [-4.248, 2.087, 5.914], [-4.181, 6.264, 5.893], [-4.176, 10.427, 5.893], [0.073, 2.096, 5.908], [-6.199, 6.301, 7.442], [2.121, 6.172, 7.394], [-2.087, 2.097, 7.238], [-2.14, 6.3, 7.405], [-2.161, 10.433, 7.447], [2.152, 8.369, 8.681], [-2.088, 4.133, 8.772], [-6.196, 4.205, 8.916], [-2.335, 8.352, 8.945], [-6.139, 8.335, 9.023], [-0.031, 8.189, 9.961], [-0.024, 4.235, 10.265], [-0.006, 0.385, 10.298], [-4.062, 3.839, 10.382], [-4.216, 8.376, 10.927], [-0.078, 6.337, 11.676], [0.26, 9.953, 11.706], [-0.793, 2.352, 12.16], [-6.181, 6.093, 12.173], [-2.414, 11.255, 12.196], [-3.163, 5.597, 12.207], [2.856, 7.456, 12.21], [-7.888, 4.75, 13.436], [-4.494, 7.195, 13.452], [1.763, 9.397, 13.449], [-4.977, 4.368, 13.478], [-4.096, 10.176, 13.485], [-1.541, 6.73, 13.488], [0.885, 3.406, 13.515], [-1.131, 9.815, 13.518], [1.297, 6.405, 13.523], [-2.002, 3.892, 13.569], [-2.799, 8.48, 14.068], [-5.787, 8.9, 14.072], [0.066, 8.078, 14.1], [-0.33, 5.122, 14.142], [-3.681, 2.676, 14.145], [-6.187, 5.995, 14.175], [-2.437, 11.407, 14.181], [2.969, 7.654, 14.183], [-3.255, 5.564, 14.197], [-0.773, 2.233, 14.223], [0.296, 9.537, 15.103], [-5.967, 7.46, 15.107], [-3.046, 7.044, 15.104], [-2.646, 9.933, 15.116], [-0.134, 6.612, 15.115], [2.789, 6.172, 15.117], [-6.407, 4.527, 15.127], [-3.489, 4.112, 15.136], [-0.969, 0.764, 15.145], [-0.552, 3.694, 15.156], [-4.303, 8.691, 15.709], [-1.381, 8.278, 15.725], [-3.899, 11.614, 15.728], [1.532, 7.871, 15.732], [-5.152, 2.857, 15.74], [-4.731, 5.788, 15.741], [0.708, 2.016, 15.747], [1.125, 4.936, 15.744], [-2.231, 2.432, 15.755], [-1.805, 5.372, 15.755], [-2.64, 9.949, 17.366], [-6.395, 4.525, 17.373], [-0.968, 0.767, 17.379], [0.281, 9.534, 17.37], [-5.977, 7.448, 17.369], [-0.551, 3.691, 17.385], [-3.475, 4.107, 17.378], [2.79, 6.191, 17.367], [-0.133, 6.612, 17.37], [-3.057, 7.031, 17.366], [-3.893, 11.619, 17.974], [0.7, 2.02, 17.982], [-2.225, 2.436, 17.984], [-5.148, 2.853, 17.978], [1.118, 4.943, 17.979], [-1.806, 5.361, 17.983], [-4.728, 5.778, 17.978], [1.534, 7.863, 17.974], [-1.389, 8.282, 17.972], [-4.31, 8.699, 17.969], [-4.102, 10.159, 18.992], [-7.858, 4.732, 18.997], [1.741, 9.324, 18.997], [-1.182, 9.741, 18.992], [0.91, 3.482, 18.998], [-2.016, 3.899, 19.0], [-4.938, 4.315, 18.996], [1.326, 6.404, 18.994], [-1.598, 6.823, 18.994], [-4.519, 7.24, 18.993], [2.995, 7.653, 19.605], [-0.762, 2.228, 19.607], [-3.687, 2.643, 19.605], [-2.433, 11.41, 19.604], [-0.344, 5.154, 19.606], [-3.268, 5.571, 19.604], [-6.188, 5.986, 19.604], [0.072, 8.073, 19.604], [-2.85, 8.491, 19.602], [-5.77, 8.909, 19.603], [-4.101, 10.159, 21.238], [-7.859, 4.729, 21.236], [1.742, 9.32, 21.238], [-1.179, 9.739, 21.236], [0.91, 3.483, 21.236], [-2.013, 3.898, 21.234], [-4.937, 4.314, 21.234], [1.327, 6.404, 21.239], [-1.594, 6.822, 21.236], [-4.517, 7.241, 21.235], [2.993, 7.653, 21.848], [-0.763, 2.226, 21.84], [-3.686, 2.642, 21.842], [-2.435, 11.409, 21.844], [-0.343, 5.153, 21.843], [-3.268, 5.569, 21.839], [-6.19, 5.985, 21.838], [0.073, 8.071, 21.85], [-2.85, 8.49, 21.846], [-5.772, 8.91, 21.845], [2.786, 6.194, 22.865], [-0.972, 0.765, 22.861], [0.28, 9.531, 22.868], [-2.643, 9.95, 22.866], [-0.553, 3.69, 22.854], [-3.477, 4.106, 22.855], [-6.4, 4.522, 22.855], [-0.136, 6.613, 22.871], [-3.058, 7.029, 22.861], [-5.981, 7.448, 22.854], [1.534, 7.86, 23.482], [-2.224, 2.432, 23.462], [-5.149, 2.852, 23.465], [-3.896, 11.619, 23.477], [-1.805, 5.36, 23.459], [-4.729, 5.779, 23.46], [0.699, 2.018, 23.463], [-1.39, 8.282, 23.473], [-4.31, 8.701, 23.477], [1.118, 4.946, 23.475]]}, "structure_relaxed_in_r2scan": {"lattice_angstrom": [[4.174, 8.349, 0.0], [-8.349, 4.174, 0.0], [-1.958, 5.995, 40.653]], "species": ["Cr", "Cr", "Cr", "Cr", "Cr", "Cr", "Cr", "Cr", "Cr", "Cr", "B", "B", "B", "B", "B", "B", "B", "B", "B", "B", "B", "B", "B", "B", "B", "B", "B", "B", "B", "B", "Cr", "Cr", "Cr", "Cr", "Cr", "Cr", "Cr", "Cr", "Cr", "Cr", "P", "P", "P", "P", "P", "P", "In", "In", "In", "In", "In", "P", "P", "P", "P", "P", "In", "In", "In", "In", "In", "P", "P", "P", "P", "P", "In", "In", "In", "In", "In", "P", "P", "P", "P", "P", "In", "In", "In", "In", "In", "P", "P", "P", "P", "P", "In", "In", "In", "In", "In", "P", "P", "P", "P", "P", "In", "In", "In", "In", "In", "P", "P", "P", "P", "P", "In", "In", "In", "In", "In", "P", "P", "P", "P", "P", "In", "In", "In", "In", "In", "P", "P", "P", "P", "P", "P", "P", "Cr", "Cr", "Cr", "Cr", "Cr", "Cr", "Cr", "Cr", "Cr", "Cr", "B", "B", "B", "B", "B", "B", "B", "B", "B", "B", "B", "B", "B", "B", "B", "B", "B", "B", "B", "B", "Cr", "Cr", "Cr", "Cr", "Cr", "Cr", "Cr", "Cr", "Cr", "Cr", "Cr", "Cr", "Cr", "Cr", "Cr", "Cr", "Cr", "Cr", "Cr", "Cr", "B", "B", "B", "B", "B", "B", "B", "B", "B", "B", "B", "B", "B", "B", "B", "B", "B", "B", "B", "B", "Cr", "Cr", "Cr", "Cr", "Cr", "Cr", "Cr", "Cr", "Cr", "Cr", "Cr", "Cr", "Cr", "Cr", "Cr", "Cr", "Cr", "Cr", "Cr", "Cr", "B", "B", "B", "B", "B", "B", "B", "B", "B", "B", "B", "B", "B", "B", "B", "B", "B", "B", "B", "B", "Cr", "Cr", "Cr", "Cr", "Cr", "Cr", "Cr", "Cr", "Cr", "Cr"], "cartesian_positions_angstrom": [[-2.773, 10.224, -15.596], [0.16, 9.816, -15.594], [2.654, 6.443, -15.591], [-0.281, 6.873, -15.594], [-1.112, 1.043, -15.577], [-3.19, 7.297, -15.566], [-0.689, 3.951, -15.552], [-3.599, 4.374, -15.555], [-6.115, 7.714, -15.543], [-6.506, 4.796, -15.544], [-4.018, 11.889, -14.971], [1.405, 8.138, -14.974], [-4.449, 8.953, -14.94], [-1.531, 8.55, -14.971], [0.977, 5.204, -14.943], [0.581, 2.286, -14.931], [-1.936, 5.62, -14.904], [-5.258, 3.142, -14.926], [-2.341, 2.708, -14.901], [-4.859, 6.026, -14.895], [-4.233, 10.426, -14.046], [1.183, 6.676, -14.031], [-1.304, 10.014, -14.026], [0.37, 0.816, -13.998], [0.763, 3.749, -13.964], [-4.654, 7.501, -13.954], [1.608, 9.577, -13.97], [-1.732, 7.11, -13.97], [-2.177, 4.168, -13.887], [-5.023, 4.567, -13.882], [-0.065, 8.357, -13.399], [-3.792, 2.856, -13.337], [2.884, 7.863, -13.346], [-3.378, 5.869, -13.338], [-3.0, 8.823, -13.326], [-0.861, 2.449, -13.301], [-2.589, 11.62, -13.321], [-0.464, 5.466, -13.31], [2.428, 5.046, -13.275], [-6.334, 6.262, -13.251], [0.953, 6.846, -12.018], [-1.019, 9.978, -12.003], [0.281, 0.776, -11.988], [0.5, 3.806, -11.955], [-4.238, 10.424, -11.972], [-4.408, 7.36, -11.931], [-2.235, 2.282, -10.871], [-2.049, 5.963, -10.886], [-6.282, 6.293, -10.344], [2.268, 6.266, -9.923], [-2.352, 10.354, -9.901], [-2.076, 4.143, -9.003], [2.106, 8.608, -8.973], [-2.113, 8.03, -8.952], [-6.247, 4.243, -8.779], [-6.235, 8.268, -8.681], [0.0, 8.348, -7.483], [-4.082, 4.143, -7.409], [-4.08, 8.255, -7.309], [-0.058, 0.096, -7.369], [-0.087, 4.198, -7.383], [-4.176, 2.058, -5.934], [-4.163, 6.185, -5.868], [-4.167, 10.45, -5.951], [-0.008, 2.137, -5.875], [0.001, 6.294, -5.927], [2.087, 6.262, -4.428], [-2.087, 2.087, -4.428], [-2.087, 6.262, -4.428], [-2.087, 10.436, -4.428], [-6.262, 6.262, -4.428], [2.087, 8.349, -2.952], [-2.087, 4.174, -2.952], [-2.087, 8.349, -2.952], [-6.262, 4.174, -2.952], [2.087, 4.174, -2.952], [-4.174, 8.349, -1.476], [0.0, 0.0, -1.476], [0.0, 4.174, -1.476], [0.0, 8.349, -1.476], [-4.174, 4.174, -1.476], [-4.174, 10.436, 0.0], [0.0, 2.087, 0.0], [0.0, 6.262, 0.0], [-4.174, 2.087, 0.0], [-4.174, 6.262, 0.0], [-2.087, 6.262, 1.476], [-2.087, 10.436, 1.476], [-6.262, 6.262, 1.476], [2.087, 6.262, 1.476], [-2.087, 2.087, 1.476], [-2.087, 8.349, 2.952], [-6.262, 4.174, 2.952], [2.087, 4.174, 2.952], [2.087, 8.349, 2.952], [-2.087, 4.174, 2.952], [0.0, 4.174, 4.428], [0.0, 8.349, 4.428], [-4.174, 4.174, 4.428], [-4.174, 8.349, 4.428], [0.0, 0.0, 4.428], [-0.007, 6.264, 5.954], [-4.233, 2.087, 5.908], [-4.179, 6.264, 5.886], [-4.167, 10.426, 5.884], [0.076, 2.1, 5.902], [-6.194, 6.312, 7.45], [2.135, 6.186, 7.4], [-2.075, 2.103, 7.258], [-2.145, 6.286, 7.417], [-2.144, 10.415, 7.444], [2.214, 8.378, 8.704], [-2.104, 4.13, 8.809], [-6.2, 4.196, 8.9], [-2.313, 8.344, 8.954], [-6.114, 8.351, 9.034], [0.004, 8.142, 9.93], [0.004, 4.225, 10.26], [0.048, 0.409, 10.359], [-4.114, 3.802, 10.404], [-4.176, 8.478, 10.962], [-0.08, 6.319, 11.672], [0.236, 9.897, 11.678], [-0.868, 2.399, 12.145], [-6.186, 6.138, 12.137], [-2.393, 11.266, 12.182], [-3.127, 5.566, 12.191], [2.807, 7.417, 12.175], [-7.896, 4.734, 13.381], [-4.502, 7.216, 13.452], [1.728, 9.395, 13.446], [-4.976, 4.359, 13.452], [-4.095, 10.158, 13.462], [-1.544, 6.733, 13.502], [0.879, 3.438, 13.504], [-1.142, 9.8, 13.524], [1.288, 6.383, 13.534], [-2.018, 3.903, 13.588], [-2.786, 8.475, 14.064], [-5.794, 8.905, 14.084], [0.06, 8.073, 14.108], [-0.358, 5.123, 14.168], [-3.679, 2.674, 14.156], [-6.187, 5.995, 14.152], [-2.442, 11.398, 14.168], [2.962, 7.646, 14.152], [-3.265, 5.574, 14.193], [-0.78, 2.234, 14.195], [0.291, 9.533, 15.096], [-5.98, 7.46, 15.09], [-3.05, 7.052, 15.101], [-2.65, 9.926, 15.108], [-0.137, 6.612, 15.117], [2.788, 6.171, 15.109], [-6.413, 4.526, 15.09], [-3.494, 4.112, 15.138], [-0.969, 0.757, 15.106], [-0.559, 3.689, 15.156], [-4.307, 8.692, 15.703], [-1.384, 8.279, 15.733], [-3.902, 11.623, 15.727], [1.538, 7.869, 15.735], [-5.149, 2.858, 15.743], [-4.739, 5.792, 15.744], [0.703, 1.997, 15.739], [1.116, 4.932, 15.746], [-2.229, 2.417, 15.769], [-1.813, 5.385, 15.777], [-2.644, 9.951, 17.361], [-6.398, 4.524, 17.354], [-0.97, 0.764, 17.36], [0.277, 9.533, 17.363], [-5.984, 7.441, 17.355], [-0.557, 3.692, 17.377], [-3.48, 4.11, 17.372], [2.786, 6.197, 17.36], [-0.138, 6.607, 17.367], [-3.062, 7.022, 17.36], [-3.893, 11.619, 17.976], [0.697, 2.017, 17.981], [-2.225, 2.436, 17.993], [-5.149, 2.854, 17.983], [1.116, 4.94, 17.985], [-1.808, 5.358, 17.997], [-4.731, 5.777, 17.983], [1.534, 7.863, 17.981], [-1.392, 8.279, 17.982], [-4.314, 8.699, 17.972], [-4.103, 10.158, 18.984], [-7.858, 4.73, 18.988], [1.743, 9.321, 18.992], [-1.184, 9.741, 18.99], [0.907, 3.479, 18.991], [-2.018, 3.896, 19.001], [-4.94, 4.315, 18.992], [1.326, 6.403, 18.99], [-1.6, 6.823, 18.994], [-4.523, 7.24, 18.986], [2.996, 7.655, 19.59], [-0.762, 2.222, 19.591], [-3.688, 2.639, 19.591], [-2.433, 11.41, 19.59], [-0.344, 5.156, 19.592], [-3.271, 5.573, 19.591], [-6.191, 5.983, 19.587], [0.072, 8.072, 19.588], [-2.853, 8.487, 19.586], [-5.772, 8.908, 19.585], [-4.105, 10.158, 21.24], [-7.863, 4.725, 21.235], [1.741, 9.318, 21.241], [-1.182, 9.742, 21.241], [0.907, 3.485, 21.236], [-2.018, 3.896, 21.24], [-4.94, 4.311, 21.234], [1.323, 6.403, 21.242], [-1.595, 6.822, 21.24], [-4.521, 7.247, 21.236], [2.993, 7.653, 21.841], [-0.764, 2.226, 21.833], [-3.687, 2.641, 21.838], [-2.434, 11.408, 21.837], [-0.345, 5.153, 21.836], [-3.269, 5.569, 21.831], [-6.191, 5.984, 21.828], [0.072, 8.072, 21.845], [-2.85, 8.491, 21.838], [-5.774, 8.911, 21.837], [2.784, 6.194, 22.849], [-0.972, 0.766, 22.845], [0.28, 9.53, 22.854], [-2.643, 9.949, 22.85], [-0.555, 3.691, 22.836], [-3.478, 4.106, 22.837], [-6.4, 4.521, 22.834], [-0.138, 6.613, 22.854], [-3.06, 7.029, 22.841], [-5.983, 7.446, 22.834], [1.535, 7.86, 23.476], [-2.223, 2.432, 23.465], [-5.149, 2.853, 23.466], [-3.897, 11.618, 23.47], [-1.808, 5.358, 23.456], [-4.73, 5.778, 23.452], [0.698, 2.015, 23.455], [-1.39, 8.283, 23.469], [-4.311, 8.701, 23.471], [1.117, 4.942, 23.467]]}}], "notes_on_the_results": {"notes": ["in cells 1 and 2 the two interfaces together are rich in the semiconductor's anions, as the search could choose among a face's endings and add atoms; a real contact with fewer to draw on could have another barrier", "at electron barriers under 0.09 eV the Fermi level is inside r²SCAN's own conduction band, whose electrons may hold the barrier up", "the search could add or remove atoms at the chemical potentials given, as if from a reservoir, and the interface energy includes what that gained; had the two crystals been their only source, with pure elements left over, the same cells would give 1.86 J/m², or less if those elements reacted in turn"]}, "run_times": ["structure search with the learned potential PET-MAD, 7 runs (124 to 248 atoms): 521 to 1,681 s each on 16 vCPUs (AMD EPYC, Intel Xeon).", "r²SCAN relaxation in our DFT code, 2 runs (196 to 248 atoms): 206 to 620 s each on 16 vCPUs (AMD EPYC, Intel Xeon).", "r²SCAN single point in our DFT code (196 atoms): 1,436 s on 16 vCPUs (Intel Xeon).", "r²SCAN single point in our DFT code (248 atoms): 279 s on 60 vCPUs (AMD EPYC)."]}